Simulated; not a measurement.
{"formula": "YAc(BO3)2", "space_group": "C2/c", "property": "refractive index and optical absorption", "method": {"name": "r²SCAN by independent particles, moved to HSE06's gap, without excitons, local fields, phonons or spin–orbit coupling", "program": "dft", "known_error": "In our tests on 54 crystals with direct gaps over 1.2 eV, it missed the refractive index measured below the gap by 3% on average, while Abbe numbers were about a quarter too high, and absorption near the edge was often only half the measured."}, "notes": ["The onsets share the error of HSE06's gap. In our tests on 19 crystals other than halides to which it gave over 6 eV, HSE06 missed the measured gap, mostly an edge of absorption, by 0.65 eV on average, and was usually too narrow.", "The remaining notes are on the crystal's structure and ground state.", "The gap in r²SCAN is typically 20 to 30% too narrow, by our tests."], "values": {"refractive_index_at_long_wavelengths": 1.79, "electronic_permittivity": 3.2, "refractive_index_at_589_nm": 1.81, "refractive_index_at_589_nm_by_polarisation": {"at 32° from c": 1.76, "at 51° from a": 1.83, "along b": 1.84}, "birefringence_at_long_wavelengths": 0.075, "birefringence_at_589_nm": 0.079, "abbe_number": 62, "onset_of_direct_absorption_at_1_per_μm_eV": 7.16, "onset_above_band_gap_eV": 0.69, "onset_of_direct_absorption_at_10_per_μm_eV": 7.76, "direct_absorption_at_589_nm_per_μm": 0, "efficiency_of_an_ideal_solar_cell_0.5_μm_thick_by_direct_absorption_percent": 0.0}, "structure": {"cell": {"a": 8.25, "b": 9.809, "c": 6.523, "beta": 108.97}, "sites": [["Y", "4e", 0, 0.0906, 0.25], ["Ac", "4e", 0, 0.6517, 0.25], ["B", "8f", 0.2461, 0.381, 0.2276], ["O", "8f", 0.0952, 0.114, 0.6147], ["O", "8f", 0.1634, 0.2591, 0.1715], ["O", "8f", 0.1894, 0.4967, 0.1073]], "relaxed_in": "r²SCAN", "starting_structure": "a calculated one from the Alexandria database"}, "ground_state": {"method": "r²SCAN", "program": "dft", "energy_above_hull_meV_per_atom": 27, "magnetic_order": "none"}, "notes_on_the_results": {"notes": ["Every transition is moved up by 1.07 eV, which makes the least direct gap 6.74 eV, as in HSE06. The band gap in HSE06 is 6.47 eV, and without phonons nothing is absorbed between the two.", "The transition across r²SCAN's least direct gap, at Γ, is weak: its Kane energy 2|p|²/m is 0.17 eV, as a mean over polarisations. The first transition at that point whose mean Kane energy is 1 eV or more lies 0.44 eV higher.", "Direct absorption that is under 1 per μm, but can still matter in a thick piece, begins at the least direct gap of 6.74 eV.", "Some polarisation reaches 1 per μm at 7.12 eV, and at 7.44 eV all of them do, a spread of 0.32 eV. The first polarisation lies at 45° from a and the last at 24° from c, 88° apart.", "Up to 14 eV, the mean ε₂, smoothed by 0.1 eV, has peaks of 4.8 at 9.3 eV and 4.6 at 11.0 eV."]}, "run_times": {"this_property": ["HSE06 single point with band energies (20 atoms, 3×3×3 k-mesh, bands at 6 k-points): 38 s on 16 vCPUs (Intel Xeon).", "r²SCAN single point with independent-particle optics, 2 runs (20 atoms, 84 k-points): 56 s (1 k-point for the optics, 74 empty bands) and 22 min (94 empty bands, k·p interpolation between the k-points) on 4 vCPUs (Intel Xeon).", "Together these used 1.7 vCPU-hours."]}}